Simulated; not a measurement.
{"formula": "RhAsO4", "space_group": "I4_1md", "property": "dielectric response", "method": {"name": "r²SCAN perturbation theory, at 0 K", "program": "dft"}, "notes": ["The indices and the reflectance, at normal incidence, hold well below the gap and above the vibrations, and the polarisability is by Clausius and Mossotti's relation. A single permittivity is a mean over directions, and the single index and the reflectance follow from the mean electronic permittivity. The principal indices are listed lowest first, and the birefringence is their spread.", "Tensors have x along a and y in the plane of a and b, and a Born tensor is that of the atom at its site's listed position, with a row for each direction of the field. An element's sites are numbered in the structure's order.", "The listed frequencies are harmonic, at Γ and transverse, with each degenerate set given once. Stability away from Γ wasn't calculated."], "caution": "Some of these results are doubtful; see the notes after them.", "values": {"static_permittivity": 24.9, "electronic_permittivity": 7.46, "ionic_permittivity": 17.4, "refractive_index": 2.73, "principal_refractive_indices": [2.622, 2.622, 2.939], "birefringence": 0.317, "reflectance_below_the_gap": 0.215, "electronic_polarisability_Å3_per_formula_unit": 9.77, "static_permittivity_tensor": [[31.1, 0, 0], [0, 31.1, 0], [0, 0, 12.4]], "electronic_permittivity_tensor": [[6.88, 0, 0], [0, 6.88, 0], [0, 0, 8.64]], "born_charges_e": [{"site": "Rh", "mean": 1.74, "tensor": [[2.36, 0, 0], [0, 0.94, 0], [0, 0, 1.92]]}, {"site": "As", "mean": 5.19, "tensor": [[6.61, 0, 0], [0, 3.76, 0], [0, 0, 5.19]]}, {"site": "O1", "mean": -1.44, "tensor": [[-0.75, 0, 0], [0, -2.21, 0.08], [0, -0.18, -1.37]]}, {"site": "O2", "mean": -2.02, "tensor": [[-0.91, 0, 0], [0, -2.97, -0.13], [0, 0.26, -2.19]]}], "infrared_active_frequencies_cm-1": [141, 205, 276, 286, 316, 398, 496, 500, 604, 618, 620, 709, 715, 849], "permittivity_that_each_adds": [13.7, 0.3, 0.14, 1.13, 0.04, 0.13, 0.15, 0.8, 0.01, 0.2, 0.31, 0.0, 0.46, 0.0], "other_optical_frequencies_cm-1": [18, 224, 230, 282, 358, 401, 565, 640, 710, 852], "highest_polar_longitudinal_frequency_cm-1": 849}, "structure": {"cell": {"a": 6.349, "c": 5.949}, "sites": [["Rh", "4a", 0, 0, 0], ["As", "4a", 0, 0, 0.4879], ["O", "8b", 0, 0.1876, 0.2619], ["O", "8b", 0, 0.1899, 0.7242]], "relaxed_in": "r²SCAN", "starting_structure": "a calculated one from the Materials Project"}, "ground_state": {"method": "r²SCAN", "program": "dft", "energy_above_hull_meV_per_atom": 0, "magnetic_order": "none"}, "notes_on_the_results": {"notes": ["The k-mesh may be coarse for the vibrations. It wasn't refined further, since a small error in their forces would change the static permittivity by under 4%.", "The least direct gap is only 0.53 eV in r²SCAN, whose gaps are usually too narrow, so the electronic permittivity and the figures that grow with it may be too large. In our tests r²SCAN's ε∞ was 7% above measurement in GaAs, but 29% in Cu₂O, whose band edge has d states.", "Of the 17.4 that the ions add to the mean permittivity, 13.7 comes from the vibration at 141 cm⁻¹ (kinetic energy 67% As, 19% Rh and 15% O). The polar vibrations' mean frequency, weighted by what each adds and taken over inverse squares, is 156 cm⁻¹.", "The lowest optical vibration's kinetic energy is 100% O, and the highest one's 99% O.", "The lowest frequency is too near zero to tell whether the crystal would distort, since for such a vibration a real one under 20 cm⁻¹ can't be told from an imaginary one.", "In this method a strain lowers the structure's energy, so it is mechanically unstable, and these values are for it undistorted.", "With so narrow a gap the electronic permittivity can be far off.", "The remaining notes are on the crystal's structure and ground state.", "In r²SCAN, a gap as narrow as this crystal's is often half the real one, or less."], "on_the_method": {"known_error": "In our tests against measurements, in r²SCAN, electronic permittivities over 5, in transition metals' compounds, were typically 16% too high (12 crystals), and static ones from 20 to 40 were 16% off (20, mostly measured at room temperature)."}}, "run_times": {"this_property": ["r²SCAN DFPT Γ-point phonons, permittivity and Born charges with their ground state (12 atoms, 7×7×7 k-mesh, further k-points of its own for the field's response): 62 s on 16 vCPUs (AMD EPYC)."]}}